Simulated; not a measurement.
{"formula": "FeSn2(CN)6", "space_group": "P-3", "property": "infrared spectrum", "method": {"name": "r²SCAN+rVV10, from the harmonic vibrations at Γ and the Born charges, with the response to a field in r²SCAN", "program": "dft", "known_error": "In our tests of r²SCAN on 200 measured infrared and Raman lines of 41 crystals, half of the frequencies were within 1.6% and nine in ten within 7%, soft ones worst, but no intensity was compared with a measurement."}, "notes": ["By symmetry, the optical modes are 7Ag + 7Eg, seen in Raman spectra alone; and 7Au + 7Eu, seen in infrared spectra alone.", "Only a few kinds of bond are examined in naming a mode's motion, so it may also stretch others.", "The lines are at their harmonic, transverse frequencies. Stability away from Γ wasn't calculated. Intensities are areas, averaged over directions and for a mole of the formula as it's written. A relative one has the largest as 100, and is null where symmetry forbids the line. Brackets give the direction of the field that is absorbed. Only the main shares of the kinetic energy are given.", "The values leave out spin–orbit coupling.", "The remaining notes are on the crystal's structure and ground state.", "The gap in r²SCAN+rVV10 is typically 20 to 30% too narrow, by our tests."], "values": {"infrared_active_lines": 14, "strongest_line_cm-1": 2090, "its_intensity_km_per_mol": 6648, "total_intensity_km_per_mol": 11713, "highest_polar_longitudinal_frequency_cm-1": 2136, "lines": [{"frequency_cm-1": 89, "symmetry": "Ag", "relative_intensity": null, "raman_active": true, "kinetic_energy": "Sn 59%, N 33%"}, {"frequency_cm-1": 94, "symmetry": "Eg", "relative_intensity": null, "raman_active": true, "kinetic_energy": "Sn 89%"}, {"frequency_cm-1": 111, "symmetry": "Eu (⊥ c)", "relative_intensity": 7, "raman_active": false, "kinetic_energy": "N 43%, Sn 35%"}, {"frequency_cm-1": 121, "symmetry": "Au (∥ c)", "relative_intensity": 1, "raman_active": false, "kinetic_energy": "N 40%, Fe 25%, Sn 19%"}, {"frequency_cm-1": 123, "symmetry": "Eg", "relative_intensity": null, "raman_active": true, "kinetic_energy": "N 72%, C 25%", "motion": "shifts CN groups"}, {"frequency_cm-1": 145, "symmetry": "Ag", "relative_intensity": null, "raman_active": true, "kinetic_energy": "N 50%, Sn 30%, C 20%", "motion": "shifts CN groups"}, {"frequency_cm-1": 184, "symmetry": "Eu (⊥ c)", "relative_intensity": 1, "raman_active": false, "kinetic_energy": "N 63%, Fe 19%"}, {"frequency_cm-1": 235, "symmetry": "Au (∥ c)", "relative_intensity": 2, "raman_active": false, "kinetic_energy": "N 72%, Sn 17%", "motion": "shifts CN groups"}, {"frequency_cm-1": 237, "symmetry": "Eg", "relative_intensity": null, "raman_active": true, "kinetic_energy": "N 77%, C 16%", "motion": "shifts CN groups"}, {"frequency_cm-1": 242, "symmetry": "Eu (⊥ c)", "relative_intensity": 7, "raman_active": false, "kinetic_energy": "N 70%", "motion": "shifts CN groups"}, {"frequency_cm-1": 257, "symmetry": "Ag", "relative_intensity": null, "raman_active": true, "kinetic_energy": "N 81%", "motion": "shifts CN groups"}, {"frequency_cm-1": 258, "symmetry": "Au (∥ c)", "relative_intensity": 0, "raman_active": false, "kinetic_energy": "N 58%, Fe 18%, C 17%", "motion": "shifts CN groups"}, {"frequency_cm-1": 361, "symmetry": "Eg", "relative_intensity": null, "raman_active": true, "kinetic_energy": "C 69%, N 30%", "motion": "turns CN groups"}, {"frequency_cm-1": 367, "symmetry": "Ag", "relative_intensity": null, "raman_active": true, "kinetic_energy": "C 75%, N 25%", "motion": "turns CN groups"}, {"frequency_cm-1": 493, "symmetry": "Eu (⊥ c)", "relative_intensity": 4, "raman_active": false, "kinetic_energy": "C 59%, N 34%", "motion": "shifts CN groups"}, {"frequency_cm-1": 495, "symmetry": "Au (∥ c)", "relative_intensity": 2, "raman_active": false, "kinetic_energy": "C 71%, N 25%"}, {"frequency_cm-1": 498, "symmetry": "Eu (⊥ c)", "relative_intensity": 0, "raman_active": false, "kinetic_energy": "C 84%, N 16%", "motion": "turns CN groups"}, {"frequency_cm-1": 506, "symmetry": "Ag", "relative_intensity": null, "raman_active": true, "kinetic_energy": "N 55%, C 43%", "motion": "shifts CN groups"}, {"frequency_cm-1": 507, "symmetry": "Eg", "relative_intensity": null, "raman_active": true, "kinetic_energy": "N 53%, C 46%", "motion": "shifts CN groups"}, {"frequency_cm-1": 515, "symmetry": "Au (∥ c)", "relative_intensity": 1, "raman_active": false, "kinetic_energy": "C 65%, N 32%", "motion": "turns CN groups"}, {"frequency_cm-1": 535, "symmetry": "Ag", "relative_intensity": null, "raman_active": true, "kinetic_energy": "C 88%", "motion": "turns CN groups"}, {"frequency_cm-1": 539, "symmetry": "Eg", "relative_intensity": null, "raman_active": true, "kinetic_energy": "C 86%", "motion": "turns CN groups"}, {"frequency_cm-1": 624, "symmetry": "Au (∥ c)", "relative_intensity": 3, "raman_active": false, "kinetic_energy": "C 50%, Fe 41%"}, {"frequency_cm-1": 634, "symmetry": "Eu (⊥ c)", "relative_intensity": 5, "raman_active": false, "kinetic_energy": "C 51%, Fe 38%"}, {"frequency_cm-1": 2090, "symmetry": "Eu (⊥ c)", "relative_intensity": 100, "raman_active": false, "kinetic_energy": "C 55%, N 45%", "motion": "stretches C–N"}, {"frequency_cm-1": 2096, "symmetry": "Au (∥ c)", "relative_intensity": 41, "raman_active": false, "kinetic_energy": "C 54%, N 46%", "motion": "stretches C–N"}, {"frequency_cm-1": 2104, "symmetry": "Eg", "relative_intensity": null, "raman_active": true, "kinetic_energy": "C 56%, N 44%", "motion": "stretches C–N"}, {"frequency_cm-1": 2187, "symmetry": "Ag", "relative_intensity": null, "raman_active": true, "kinetic_energy": "C 56%, N 44%", "motion": "stretches C–N"}]}, "structure": {"cell": {"a": 7.132, "c": 5.217}, "sites": [["Fe", "1a", 0, 0, 0], ["Sn", "2d", "1/3", "2/3", 0.4143], ["C", "6g", 0.0775, 0.2459, 0.8002], ["N", "6g", 0.1217, 0.4038, 0.6859]], "relaxed_in": "r²SCAN+rVV10", "starting_structure": "a calculated one from the Materials Project"}, "ground_state": {"method": "r²SCAN+rVV10", "program": "dft", "energy_above_hull_meV_per_atom": 249, "magnetic_order": "none"}, "notes_on_the_results": {"notes": ["The Born charges, as means over directions and each element's atoms, are −3.13 for Fe, 3.35 for Sn, 1.21 for C and −1.80 for N. A line's dipole needn't follow from the mean Born charges, since their principal values run from 0.32 to 2.82 for C and from −3.77 to −0.58 for N."]}, "run_times": {"this_property": ["r²SCAN+rVV10 finite-difference Γ-point phonons with their ground state (15 atoms, 48 k-points): 46 s on 16 vCPUs (AMD EPYC).", "r²SCAN DFPT permittivity and Born charges with their ground state (15 atoms, 48 k-points, further k-points of its own for the field's response): 25 s on 4 vCPUs (Intel Xeon 6975P-C).", "Together these used 14 vCPU-minutes."]}}